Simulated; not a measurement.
{"formula": "C6H9BrN4O", "space_group": "P-1", "property": "orbital make-up of the electronic states", "method": {"name": "r²SCAN+rVV10, with Löwdin's projections of the states", "program": "our DFT code", "known_error": "In our tests on 61 crystals, our DFT code and VASP agreed within 0.05 eV on a centre and 1 point on a share nine times in ten, but another choice of orbitals often changes a share by 10 to 60% of itself, and typically moves a centre by 0.1 eV, or by 0.3 for an early metal's d and 0.7 for a metal's p."}, "notes": ["Our DFT code projects the states on free atoms' orbitals, made orthogonal by Löwdin's method, and our own script averages over energy, so counts and shares are approximate.", "A shell's centre is the mean energy of the middle 80% of its filled states, over all its element's atoms, and its marks are the means around their 10% and 90% points. Its count includes its share of the bonds, so a formally empty shell has one too.", "Energies are from the valence-band top, and states are counted down to −12 eV. A shell may have gaps between its marks, so its centre is a mean and needn't be a level. Weight in a distant band can pull a mark far out, and the centre too.", "The shares of the highest filled and the lowest empty state are means over any states that are degenerate with them. Those within 0.3 eV can differ, since a flatter band nearby can outweigh that state.", "The rest of the states lies in shells that aren't named, such as most elements' outer s, or in no orbital, as between the atoms.", "These states are calculated without spin–orbit coupling, which would split Br 4p.", "The remaining notes are on the crystal's structure and ground state.", "In a crystal of molecules, the gap in r²SCAN+rVV10 was typically 35 to 45% narrower than by G₀W₀ in our tests."], "caution": "Some of these results are doubtful; see the notes after them.", "structure": {"cell": {"a": 6.903, "b": 8.497, "c": 8.927, "alpha": 112.14, "beta": 111.05, "gamma": 97.1}, "sites": [["C", "2i", 0.2305, 0.2799, 0.4116], ["C", "2i", 0.2318, 0.5814, 0.287], ["C", "2i", 0.2455, 0.5971, 0.4522], ["C", "2i", 0.2474, 0.4594, 0.5098], ["C", "2i", 0.2564, 0.774, 0.5478], ["C", "2i", 0.2663, 0.4748, 0.6753], ["H", "2i", 0.2137, 0.2117, 0.2759], ["H", "2i", 0.24, 0.7776, 0.1898], ["H", "2i", 0.2231, 0.4687, 0.1723], ["H", "2i", 0.2288, 0.9064, 0.0078], ["H", "2i", 0.2433, 0.9882, 0.4688], ["H", "2i", 0.2637, 0.8458, 0.6796], ["H", "2i", 0.2606, 0.2743, 0.7641], ["H", "2i", 0.2778, 0.5855, 0.7923], ["H", "2i", 0.4297, 0.8382, 0.0504], ["O", "2i", 0.2796, 0.8139, 0.0355], ["N", "2i", 0.2338, 0.7388, 0.2871], ["N", "2i", 0.2393, 0.193, 0.5096], ["N", "2i", 0.2498, 0.8557, 0.4449], ["N", "2i", 0.2624, 0.3144, 0.6695], ["Br", "2i", 0.2325, 0.1493, 0.944]], "relaxed_in": "r²SCAN+rVV10", "starting_structure": "a measured one from the Crystallography Open Database"}, "values": {"filled_shells": {"C 2p": {"electrons_per_atom": 2.8, "centre_eV": -5.4, "lower_mark_eV": -10.3, "upper_mark_eV": -1.1}, "H 1s": {"electrons_per_atom": 0.6, "centre_eV": -7.69, "lower_mark_eV": -10.9, "upper_mark_eV": -4.9}, "O 2p": {"electrons_per_atom": 5.0, "centre_eV": -4.85, "lower_mark_eV": -8.1, "upper_mark_eV": -2.4}, "N 2p": {"electrons_per_atom": 3.4, "centre_eV": -6.15, "lower_mark_eV": -11.0, "upper_mark_eV": -1.7}, "Br 4p": {"electrons_per_atom": 5.7, "centre_eV": -1.09, "lower_mark_eV": -1.6, "upper_mark_eV": -0.8}}, "shares_within_0.3_eV_of_the_valence_band_top_percent": {"C 2p": 74, "N 2p": 23, "Br 4p": 2, "the rest": 1}, "shares_within_0.3_eV_of_the_conduction_band_bottom_percent": {"C 2p": 46, "N 2p": 46, "the rest": 7}, "shares_of_the_highest_filled_state_percent": {"C 2p": 77, "N 2p": 22, "Br 4p": 1, "the rest": 1}, "shares_of_the_lowest_empty_state_percent": {"N 2p": 47, "C 2p": 44, "H 1s": 1, "the rest": 8}}, "ground_state": {"method": "r²SCAN+rVV10", "program": "our DFT code", "energy_above_hull_meV_per_atom": 219, "magnetic_order": "none"}, "notes_on_the_results": {"notes": ["What a shell has below the lowest energy that is counted, as in the 2s bands of N, O and F, is left out, so its count can be short. That limit may run through a band here, so the marks and centres of C 2p, H 1s and N 2p may depend on it.", "The remaining notes are on the crystal's structure and ground state.", "Its volume ends 6% smaller than in the measured structure from which it began. The calculation leaves out thermal and zero-point expansion."]}, "run_times": {"this_property": ["Our DFT code, r²SCAN+rVV10 single point with density of states (42 atoms, 4×4×4 k-mesh, 576-point k-mesh for the density of states): 1.8 min on 16 vCPUs (AMD EPYC)."]}}